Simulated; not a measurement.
{"formula": "HfRhIrIn", "space_group": "F-43m", "property": "relaxed structure and formation energy", "method": {"name": "r²SCAN", "program": "dft", "known_error": "On alloys and other crystals with few anions or none in our tests, it missed measured formation enthalpies by 0.05 eV per atom and volumes by 1.5% on average. Its competing phases and elements may have used any of our builds. Put on one zero, their energies agreed within 0.13 meV per atom in nine of ten, but about one magnetic run in fifty ended in another state."}, "notes": ["A learned potential took the relaxation's first steps, and DFT finished it. No distortion of lower symmetry was looked for, except any that an order of spins or orbitals brings, so the crystal may be unstable against one.", "The values with spin–orbit coupling rest on a further run, with no atom moved and the spins started along c. All the others leave it out.", "The hull is built from a list of measured and predicted phases of these elements, in the same method. Most of those were relaxed by a learned potential and then loosely by DFT, which in a few left the potential's cell as it was.", "In our tests the cohesive energies of 22 transition metals missed by 0.4 eV per atom on average, and a compound carries its elements' errors in proportion.", "The states at the Fermi level are averaged over about 0.1 eV.", "The formation energy is relative to hcp Hf, fcc Rh, fcc Ir and tetragonal In."], "caution": "Some of these results are doubtful; see the notes after them.", "values": {"formation_energy_eV_per_atom": -0.789, "energy_above_hull_meV_per_atom": 38, "cohesive_energy_eV_per_atom": 6.12, "band_gap_eV": 0.0, "states_at_fermi_level_per_eV_per_atom": 0.71, "unenhanced_sommerfeld_coefficient_mJ_per_K2_per_mol_of_atoms": 1.68, "density_g_per_cm3": 14.5, "volume_Å3_per_atom": 16.85, "magnetic_order": "ferromagnetic", "kind_of_order_is_decided_in_this_method": false, "net_moment_μB_per_formula_unit": 0.42, "formation_energy_with_spin_orbit_eV_per_atom": -0.785, "band_gap_with_spin_orbit_eV": 0.0, "dimensions_of_bonding": 3, "is_polar": false, "nearest_neighbours_Å": {"Hf–Ir": 2.8, "Hf–Rh": 2.8, "Rh–In": 2.8}, "neighbours": {"Hf": "4 Rh at 2.80 Å, 4 Ir at 2.80 Å and 6 In at 3.23 Å", "Rh": "4 Hf at 2.80 Å, 4 In at 2.80 Å and 6 Ir at 3.23 Å", "Ir": "4 Hf at 2.80 Å, 4 In at 2.80 Å and 6 Rh at 3.23 Å", "In": "4 Rh at 2.80 Å, 4 Ir at 2.80 Å and 6 Hf at 3.23 Å"}, "lowest_mixture_of_other_formulas": [{"formula": "Ir2HfIn", "space_group": "I4/mmm", "share_of_atoms": 0.5, "formation_energy_eV_per_atom": -0.76, "structure_is_from": "OQMD"}, {"formula": "Rh2HfIn", "space_group": "I4/mmm", "share_of_atoms": 0.5, "formation_energy_eV_per_atom": -0.871, "structure_is_from": "OQMD"}], "energy_above_that_mixture_meV_per_atom": 26}, "structure": {"cell": {"a": 6.46}, "sites": [["Hf", "4a", 0, 0, 0], ["Rh", "4c", 0.25, 0.25, 0.25], ["Ir", "4d", 0.75, 0.75, 0.75], ["In", "4b", 0.5, 0.5, 0.5]], "relaxed_in": "r²SCAN", "before_relaxation": {"source": "a calculated one from the Alexandria database", "space_group": "F-43m", "cell": {"a": 6.505}, "sites": [["Hf", "4a", 0, 0, 0], ["Rh", "4c", 0.25, 0.25, 0.25], ["Ir", "4d", 0.75, 0.75, 0.75], ["In", "4b", 0.5, 0.5, 0.5]]}}, "notes_on_the_results": {"notes": ["The crystal lies 38 meV per atom above another structure of this formula, one from OQMD in space group I-4m2. That structure has a formation energy of −0.827 eV per atom and 16.7 Å³ per atom, and is listed with 4 atoms in its primitive cell. On its own mesh of k-points, that structure's gap is zero in r²SCAN.", "The magnetic order is undecided, since the lowest states are too close to rank with confidence. DFT often gives a metal weak moments that the real one lacks, so this one's may not be real.", "Its states at the Fermi level have no value with spin–orbit coupling, since the ground state and the further runs with it and without it don't all have the same net moment, which may or may not be the coupling's doing."]}, "run_times": {"relaxation_and_ground_state": ["The learned potential PET-MAD, first guess at the structure, which DFT may not use (4 atoms): 10 s on 4 vCPUs (AMD EPYC).", "r²SCAN single point, 8 runs: from 8 s (4 atoms, 8×8×8 k-mesh, light settings) to 53 s (8 atoms, 256 k-points, spin-polarised, light settings) on 4 vCPUs (Intel Xeon), summing to 2.9 min.", "r²SCAN relaxation, 3 runs (4 atoms, 4 steps): from 22 s (8×8×8 k-mesh) to 39 s (15×15×15 k-mesh) on 4 vCPUs (Intel Xeon), summing to 89 s.", "r²SCAN relaxation, 2 runs (4 atoms, 15×15×15 k-mesh, spin-polarised): 16 s (2 steps) and 26 s (4 steps) on 16 vCPUs (Intel Xeon).", "r²SCAN single point, 2 runs (8 atoms, 256 k-points, spin-polarised, light settings): 90 to 91 s each on 4 vCPUs (Intel Xeon).", "r²SCAN single point with band energies (4 atoms, 15×15×15 k-mesh, bands at 132 k-points, spin-polarised): 58 s on 4 vCPUs (Intel Xeon).", "r²SCAN single point with density of states, 2 runs (4 atoms, 13×13×13 k-mesh, spin-polarised): 80 to 88 s each on 4 vCPUs (Intel Xeon).", "r²SCAN+SOC single point with density of states (4 atoms, 13×13×13 k-mesh): 51 s on 16 vCPUs (Intel Xeon).", "Together these used 70 vCPU-minutes."]}}